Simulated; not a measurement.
{"material": "monolayer ZrS₂ on Pt(100)", "family": "contacts to monolayer semiconductors", "design": {"channel": "ZrS2", "contact": "Pt", "face": "(100)"}, "system": "monolayer ZrS₂ on Pt(100)", "channel": "ZrS₂", "contact": "Pt", "contact_structure": "fcc", "contact_face": "(100)", "method": "One unstrained sheet on a slab of the contact, relaxed in r²SCAN+rVV10 by our DFT code, with 0.1 eV of Gaussian smearing, from a structure that the learned potential PET-MAD had chosen and relaxed. The free sheet's HSE06 band edges, with spin–orbit shifts from r²SCAN in VASP, are placed by the electrostatic potential at the sheet's innermost atoms. The values are the cells' weighted mean.", "check_against_measurements": {"summary": "Against published spectra of 18 monolayers on clean conductors (such as those of Bruix et al.), hole barriers were 0.20 eV off (root mean square, and 0.64 at worst), and the change from one channel to another 0.13 eV off, while three monolayer transistors' electron barriers (Xing et al. and Liu et al.) were 0.16 to 0.63 eV under the calculated ones. The change from one contact to another is much less sure: in those spectra it was 0.23 eV off, no better than predicting no change (0.20), and in devices, mostly of thicker flakes that were calculated as one sheet, it was 0.34 eV off against 0.42, a gain that rests on one laboratory's series, with only 5 of 14 large calculated changes measured at half their size or more. One more measured contact gave no result, as its relaxation didn't settle. A later comparison, with one spectrum each of MoSSe, WSSe, PtTe₂, phosphorene, arsenene and PbI₂ (such as that of Sakano et al.), was worse: their hole barriers were 0.38 eV off (0.73 for phosphorene), and a change of channel 0.41 eV, against 0.73 for predicting none. Beyond those, only the dichalcogenides of Mo and W, PtSe₂, InSe and GaSe were compared. The other properties, the metallic compounds and most of the other contacts weren't.", "properties": {"electron barrier": {"bar": "missed, with an error of 0.23 eV in a change of contact in spectra, against 0.20 for predicting no change, though it met the bar in devices and, over all the spectra, for a change of channel", "least_change_taken_as_resolved": "0.45 eV"}, "hole barrier": {"bar": "missed, with an error of 0.23 eV in a change of contact in spectra, against 0.20 for predicting no change, though it met the bar in devices and, over all the spectra, for a change of channel", "least_change_taken_as_resolved": "0.45 eV"}}, "failed": {"a barrier's change between two contacts, against spectra": "an error in a change of 0.23 eV, against a bar of 0.40 and 0.20 for predicting no change, though it beat that against devices"}}, "limits": "This is an ideal, clean and static contact to an undoped sheet, unlike a metal that is evaporated straight onto one. The free sheet's edges are moved rigidly, which leaves out the contact's screening of the gap and the mixing of their states. Barriers read from transistors can be far lower. Only pure Fe, Co and Ni have spin, and no charge density wave is looked for, though a contact's free top layer can relax into one. The sheet can shift one thin slab's work function by up to about 0.3 eV.", "caution": "Some of these results are doubtful; see the notes after them.", "definitions": "The electron barrier is the sheet's conduction edge less the Fermi level, and the hole barrier the Fermi level less its valence edge. The spacing is between the two facing planes of atoms. The work of separation parts the two without letting either relax.", "free_sheet": {"structure": "1T", "lattice_A": [3.678, 3.678], "ionisation_energy_eV": 7.059, "electron_affinity_eV": 5.073}, "values": {"electron_barrier_eV": 0.737, "hole_barrier_eV": 1.249, "work_function_of_slab_underside_eV": 5.799, "vacuum_level_change_on_adding_sheet_eV": -0.438, "rigid_work_of_separation_J_per_m2": 1.992, "spacing_between_outer_planes_A": 2.085}, "cells": [{"contact_thickness": "5 planes", "contact_strains": [0.0266, -0.0122], "area_A2": 117.16, "weight": 0.5, "values": {"electron_barrier_eV": 0.732, "hole_barrier_eV": 1.254, "work_function_of_slab_underside_eV": 5.791, "vacuum_level_change_on_adding_sheet_eV": -0.433, "rigid_work_of_separation_J_per_m2": 1.99, "spacing_between_outer_planes_A": 2.087}, "largest_force_eV_per_A": 0.029, "structure_from_learned_potential": {"cell_A": [[-0.0, 6.371, 0.0], [-18.391, 0.0, 0.0], [0.0, 0.0, 27.113]], "symbols": ["Zr", "S", "S", "Zr", "S", "S", "Zr", "S", "S", "Zr", "S", "S", "Zr", "S", "S", "Zr", "S", "S", "Zr", "S", "S", "Zr", "S", "S", "Zr", "S", "S", "Zr", "S", "S", "Pt", "Pt", "Pt", "Pt", "Pt", "Pt", "Pt", "Pt", "Pt", "Pt", "Pt", "Pt", "Pt", "Pt", "Pt", "Pt", "Pt", "Pt", "Pt", "Pt", "Pt", "Pt", "Pt", "Pt", "Pt", "Pt", "Pt", "Pt", "Pt", "Pt", "Pt", "Pt", "Pt", "Pt", "Pt", "Pt", "Pt", "Pt", "Pt", "Pt", "Pt", "Pt", "Pt", "Pt", "Pt", "Pt", "Pt", "Pt", "Pt", "Pt", "Pt", "Pt", "Pt", "Pt", "Pt", "Pt", "Pt", "Pt", "Pt", "Pt", "Pt", "Pt", "Pt", "Pt", "Pt", "Pt", "Pt", "Pt", "Pt", "Pt", "Pt", "Pt", "Pt", "Pt", "Pt"], "positions_A": [[-26.708, 3.698, 18.358], [-26.839, 6.0, 19.282], [-24.616, 4.693, 16.663], [-28.716, 6.964, 17.585], [-28.76, 8.969, 19.237], [-26.639, 8.175, 16.64], [-22.976, 3.772, 18.371], [-23.244, 5.881, 19.771], [-21.048, 4.872, 17.122], [-24.809, 6.881, 17.908], [-24.896, 8.936, 19.613], [-22.73, 7.996, 16.956], [-19.388, 3.702, 18.689], [-19.393, 5.834, 20.113], [-17.611, 4.661, 17.106], [-21.196, 6.928, 18.693], [-21.314, 9.078, 20.046], [-19.408, 8.013, 17.111], [-15.806, 3.638, 18.693], [-15.788, 5.809, 20.068], [-14.322, 4.851, 17.007], [-17.637, 6.844, 18.531], [-17.597, 8.925, 20.106], [-15.848, 7.929, 17.149], [-12.105, 3.747, 17.588], [-11.868, 5.713, 19.279], [-9.887, 4.666, 16.567], [-13.989, 6.867, 18.651], [-13.666, 9.115, 19.684], [-12.648, 7.76, 16.639], [-2.408, 5.074, 14.854], [-1.197, 2.514, 14.881], [0.016, 0.013, 14.757], [-4.864, 3.834, 14.83], [-3.65, 1.267, 14.797], [-8.555, 5.134, 14.725], [-7.282, 2.552, 14.714], [-6.135, 0.023, 14.964], [-11.124, 3.758, 14.866], [-9.839, 1.268, 14.877], [-14.748, 5.165, 14.798], [-13.539, 2.616, 14.83], [-12.197, -0.062, 14.873], [-17.191, 3.87, 14.877], [-15.968, 1.341, 14.86], [-1.839, 0.637, 12.84], [-0.613, 4.46, 12.84], [-17.778, 1.911, 12.84], [-4.291, 5.734, 12.84], [-3.065, 3.185, 12.84], [-7.969, 0.637, 12.84], [-6.743, 4.46, 12.84], [-5.517, 1.911, 12.84], [-10.421, 5.734, 12.84], [-9.195, 3.185, 12.84], [-14.1, 0.637, 12.84], [-12.873, 4.46, 12.84], [-11.647, 1.911, 12.84], [-16.552, 5.734, 12.84], [-15.326, 3.185, 12.84], [-1.226, 2.548, 10.87], [0.0, 0.0, 10.87], [-17.165, 3.822, 10.87], [-3.678, 1.274, 10.87], [-2.452, 5.097, 10.87], [-7.356, 2.548, 10.87], [-6.13, 0.0, 10.87], [-4.904, 3.822, 10.87], [-9.808, 1.274, 10.87], [-8.582, 5.097, 10.87], [-13.486, 2.548, 10.87], [-12.26, 0.0, 10.87], [-11.034, 3.822, 10.87], [-15.938, 1.274, 10.87], [-14.712, 5.097, 10.87], [-0.613, 4.46, 8.905], [-17.778, 1.911, 8.905], [-16.552, 5.734, 8.905], [-3.065, 3.185, 8.905], [-1.839, 0.637, 8.905], [-6.743, 4.46, 8.905], [-5.517, 1.911, 8.905], [-4.291, 5.734, 8.905], [-9.195, 3.185, 8.905], [-7.969, 0.637, 8.905], [-12.873, 4.46, 8.905], [-11.647, 1.911, 8.905], [-10.421, 5.734, 8.905], [-15.326, 3.185, 8.905], [-14.1, 0.637, 8.905], [0.0, 0.0, 7.0], [-17.165, 3.822, 7.0], [-15.938, 1.274, 7.0], [-2.452, 5.097, 7.0], [-1.226, 2.548, 7.0], [-6.13, 0.0, 7.0], [-4.904, 3.822, 7.0], [-3.678, 1.274, 7.0], [-8.582, 5.097, 7.0], [-7.356, 2.548, 7.0], [-12.26, 0.0, 7.0], [-11.034, 3.822, 7.0], [-9.808, 1.274, 7.0], [-14.712, 5.097, 7.0], [-13.486, 2.548, 7.0]]}, "structure_after_dft": {"cell_A": [[-0.0, 6.371, 0.0], [-18.391, 0.0, 0.0], [0.0, 0.0, 27.113]], "symbols": ["Zr", "S", "S", "Zr", "S", "S", "Zr", "S", "S", "Zr", "S", "S", "Zr", "S", "S", "Zr", "S", "S", "Zr", "S", "S", "Zr", "S", "S", "Zr", "S", "S", "Zr", "S", "S", "Pt", "Pt", "Pt", "Pt", "Pt", "Pt", "Pt", "Pt", "Pt", "Pt", "Pt", "Pt", "Pt", "Pt", "Pt", "Pt", "Pt", "Pt", "Pt", "Pt", "Pt", "Pt", "Pt", "Pt", "Pt", "Pt", "Pt", "Pt", "Pt", "Pt", "Pt", "Pt", "Pt", "Pt", "Pt", "Pt", "Pt", "Pt", "Pt", "Pt", "Pt", "Pt", "Pt", "Pt", "Pt", "Pt", "Pt", "Pt", "Pt", "Pt", "Pt", "Pt", "Pt", "Pt", "Pt", "Pt", "Pt", "Pt", "Pt", "Pt", "Pt", "Pt", "Pt", "Pt", "Pt", "Pt", "Pt", "Pt", "Pt", "Pt", "Pt", "Pt", "Pt", "Pt", "Pt"], "positions_A": [[-26.629, 3.55, 18.422], [-26.791, 5.905, 19.13], [-24.467, 4.4, 16.791], [-28.666, 6.889, 17.368], [-28.749, 8.846, 19.109], [-26.525, 8.121, 16.661], [-22.912, 3.612, 18.593], [-23.187, 5.798, 19.762], [-21.032, 4.709, 17.129], [-24.727, 6.704, 17.754], [-24.839, 8.733, 19.653], [-22.636, 7.919, 16.972], [-19.314, 3.575, 18.677], [-19.319, 5.695, 20.078], [-17.551, 4.524, 17.097], [-21.125, 6.78, 18.683], [-21.176, 8.893, 20.092], [-19.37, 7.897, 17.075], [-15.759, 3.535, 18.715], [-15.738, 5.714, 20.03], [-14.321, 4.762, 16.967], [-17.599, 6.716, 18.46], [-17.534, 8.782, 20.074], [-15.823, 7.856, 17.113], [-12.063, 3.689, 17.476], [-11.805, 5.654, 19.137], [-9.768, 4.528, 16.536], [-13.955, 6.755, 18.617], [-13.6, 9.02, 19.596], [-12.687, 7.7, 16.577], [-2.429, 5.04, 14.857], [-1.21, 2.49, 14.864], [-0.0, -0.004, 14.726], [-4.922, 3.888, 14.779], [-3.67, 1.249, 14.778], [-8.493, 5.163, 14.728], [-7.314, 2.536, 14.705], [-6.112, 0.06, 14.902], [-11.097, 3.714, 14.823], [-9.843, 1.254, 14.775], [-14.748, 5.158, 14.779], [-13.551, 2.605, 14.804], [-12.17, -0.131, 14.864], [-17.204, 3.876, 14.854], [-15.983, 1.32, 14.834], [-1.839, 0.637, 12.81], [-0.613, 4.46, 12.81], [-17.778, 1.911, 12.81], [-4.291, 5.734, 12.81], [-3.065, 3.185, 12.81], [-7.969, 0.637, 12.81], [-6.743, 4.46, 12.81], [-5.517, 1.911, 12.81], [-10.421, 5.734, 12.81], [-9.195, 3.185, 12.81], [-14.1, 0.637, 12.81], [-12.873, 4.46, 12.81], [-11.647, 1.911, 12.81], [-16.552, 5.734, 12.81], [-15.326, 3.185, 12.81], [-1.226, 2.548, 10.875], [0.0, 0.0, 10.875], [-17.165, 3.822, 10.875], [-3.678, 1.274, 10.875], [-2.452, 5.097, 10.875], [-7.356, 2.548, 10.875], [-6.13, 0.0, 10.875], [-4.904, 3.822, 10.875], [-9.808, 1.274, 10.875], [-8.582, 5.097, 10.875], [-13.486, 2.548, 10.875], [-12.26, 0.0, 10.875], [-11.034, 3.822, 10.875], [-15.938, 1.274, 10.875], [-14.712, 5.097, 10.875], [-0.613, 4.46, 8.952], [-17.778, 1.911, 8.952], [-16.552, 5.734, 8.952], [-3.065, 3.185, 8.952], [-1.839, 0.637, 8.952], [-6.743, 4.46, 8.952], [-5.517, 1.911, 8.952], [-4.291, 5.734, 8.952], [-9.195, 3.185, 8.952], [-7.969, 0.637, 8.952], [-12.873, 4.46, 8.952], [-11.647, 1.911, 8.952], [-10.421, 5.734, 8.952], [-15.326, 3.185, 8.952], [-14.1, 0.637, 8.952], [0.0, 0.0, 7.062], [-17.165, 3.822, 7.062], [-15.938, 1.274, 7.062], [-2.452, 5.097, 7.062], [-1.226, 2.548, 7.062], [-6.13, 0.0, 7.062], [-4.904, 3.822, 7.062], [-3.678, 1.274, 7.062], [-8.582, 5.097, 7.062], [-7.356, 2.548, 7.062], [-12.26, 0.0, 7.062], [-11.034, 3.822, 7.062], [-9.808, 1.274, 7.062], [-14.712, 5.097, 7.062], [-13.486, 2.548, 7.062]]}}, {"contact_thickness": "6 planes", "contact_strains": [0.0266, -0.0122], "area_A2": 117.16, "weight": 0.5, "values": {"electron_barrier_eV": 0.743, "hole_barrier_eV": 1.244, "work_function_of_slab_underside_eV": 5.807, "vacuum_level_change_on_adding_sheet_eV": -0.442, "rigid_work_of_separation_J_per_m2": 1.994, "spacing_between_outer_planes_A": 2.082}, "largest_force_eV_per_A": 0.017, "structure_from_learned_potential": {"cell_A": [[-0.0, 6.371, 0.0], [-18.391, 0.0, 0.0], [0.0, 0.0, 29.088]], "symbols": ["Zr", "S", "S", "Zr", "S", "S", "Zr", "S", "S", "Zr", "S", "S", "Zr", "S", "S", "Zr", "S", "S", "Zr", "S", "S", "Zr", "S", "S", "Zr", "S", "S", "Zr", "S", "S", "Pt", "Pt", "Pt", "Pt", "Pt", "Pt", "Pt", "Pt", "Pt", "Pt", "Pt", "Pt", "Pt", "Pt", "Pt", "Pt", "Pt", "Pt", "Pt", "Pt", "Pt", "Pt", "Pt", "Pt", "Pt", "Pt", "Pt", "Pt", "Pt", "Pt", "Pt", "Pt", "Pt", "Pt", "Pt", "Pt", "Pt", "Pt", "Pt", "Pt", "Pt", "Pt", "Pt", "Pt", "Pt", "Pt", "Pt", "Pt", "Pt", "Pt", "Pt", "Pt", "Pt", "Pt", "Pt", "Pt", "Pt", "Pt", "Pt", "Pt", "Pt", "Pt", "Pt", "Pt", "Pt", "Pt", "Pt", "Pt", "Pt", "Pt", "Pt", "Pt", "Pt", "Pt", "Pt", "Pt", "Pt", "Pt", "Pt", "Pt", "Pt", "Pt", "Pt", "Pt", "Pt", "Pt", "Pt", "Pt", "Pt", "Pt"], "positions_A": [[-22.355, 1.787, 19.883], [-22.444, 3.843, 21.588], [-20.277, 2.905, 18.929], [-24.26, 4.97, 20.335], [-24.387, 7.273, 21.253], [-22.163, 5.969, 18.639], [-18.742, 1.838, 20.668], [-18.86, 3.987, 22.022], [-16.956, 2.923, 19.086], [-20.523, 5.051, 20.348], [-20.791, 7.162, 21.747], [-18.596, 6.152, 19.098], [-15.184, 1.752, 20.504], [-15.144, 3.832, 22.081], [-13.395, 2.836, 19.122], [-16.934, 4.983, 20.663], [-16.938, 7.114, 22.088], [-15.157, 5.939, 19.081], [-11.536, 1.768, 20.622], [-11.213, 4.015, 21.658], [-10.198, 2.662, 18.609], [-13.352, 4.914, 20.669], [-13.334, 7.085, 22.041], [-11.87, 6.122, 18.979], [-7.872, 1.862, 19.551], [-7.919, 3.864, 21.209], [-5.795, 3.079, 18.613], [-9.654, 5.017, 19.564], [-9.414, 6.985, 21.25], [-7.436, 5.933, 18.539], [-2.412, 5.11, 16.802], [-1.197, 2.542, 16.77], [0.044, -0.021, 16.829], [-4.828, 3.827, 16.686], [-3.682, 1.299, 16.936], [-8.674, 5.029, 16.837], [-7.386, 2.541, 16.847], [-6.102, 0.037, 16.699], [-11.089, 3.888, 16.802], [-9.744, 1.211, 16.845], [-14.74, 5.147, 16.85], [-13.519, 2.617, 16.834], [-12.297, 0.07, 16.771], [-17.137, 3.79, 16.854], [-15.923, 1.289, 16.73], [-1.839, 0.637, 14.815], [-0.613, 4.46, 14.815], [-17.778, 1.911, 14.815], [-4.291, 5.734, 14.815], [-3.065, 3.185, 14.815], [-7.969, 0.637, 14.815], [-6.743, 4.46, 14.815], [-5.517, 1.911, 14.815], [-10.421, 5.734, 14.815], [-9.195, 3.185, 14.815], [-14.1, 0.637, 14.815], [-12.873, 4.46, 14.815], [-11.647, 1.911, 14.815], [-16.552, 5.734, 14.815], [-15.326, 3.185, 14.815], [-1.226, 2.548, 12.841], [0.0, 0.0, 12.841], [-17.165, 3.822, 12.841], [-3.678, 1.274, 12.841], [-2.452, 5.097, 12.841], [-7.356, 2.548, 12.841], [-6.13, 0.0, 12.841], [-4.904, 3.822, 12.841], [-9.808, 1.274, 12.841], [-8.582, 5.097, 12.841], [-13.486, 2.548, 12.841], [-12.26, 0.0, 12.841], [-11.034, 3.822, 12.841], [-15.938, 1.274, 12.841], [-14.712, 5.097, 12.841], [-0.613, 4.46, 10.87], [-17.778, 1.911, 10.87], [-16.552, 5.734, 10.87], [-3.065, 3.185, 10.87], [-1.839, 0.637, 10.87], [-6.743, 4.46, 10.87], [-5.517, 1.911, 10.87], [-4.291, 5.734, 10.87], [-9.195, 3.185, 10.87], [-7.969, 0.637, 10.87], [-12.873, 4.46, 10.87], [-11.647, 1.911, 10.87], [-10.421, 5.734, 10.87], [-15.326, 3.185, 10.87], [-14.1, 0.637, 10.87], [0.0, 0.0, 8.906], [-17.165, 3.822, 8.906], [-15.938, 1.274, 8.906], [-2.452, 5.097, 8.906], [-1.226, 2.548, 8.906], [-6.13, 0.0, 8.906], [-4.904, 3.822, 8.906], [-3.678, 1.274, 8.906], [-8.582, 5.097, 8.906], [-7.356, 2.548, 8.906], [-12.26, 0.0, 8.906], [-11.034, 3.822, 8.906], [-9.808, 1.274, 8.906], [-14.712, 5.097, 8.906], [-13.486, 2.548, 8.906], [-17.778, 1.911, 7.0], [-16.552, 5.734, 7.0], [-15.326, 3.185, 7.0], [-1.839, 0.637, 7.0], [-0.613, 4.46, 7.0], [-5.517, 1.911, 7.0], [-4.291, 5.734, 7.0], [-3.065, 3.185, 7.0], [-7.969, 0.637, 7.0], [-6.743, 4.46, 7.0], [-11.647, 1.911, 7.0], [-10.421, 5.734, 7.0], [-9.195, 3.185, 7.0], [-14.1, 0.637, 7.0], [-12.873, 4.46, 7.0]]}, "structure_after_dft": {"cell_A": [[-0.0, 6.371, 0.0], [-18.391, 0.0, 0.0], [0.0, 0.0, 29.088]], "symbols": ["Zr", "S", "S", "Zr", "S", "S", "Zr", "S", "S", "Zr", "S", "S", "Zr", "S", "S", "Zr", "S", "S", "Zr", "S", "S", "Zr", "S", "S", "Zr", "S", "S", "Zr", "S", "S", "Pt", "Pt", "Pt", "Pt", "Pt", "Pt", "Pt", "Pt", "Pt", "Pt", "Pt", "Pt", "Pt", "Pt", "Pt", "Pt", "Pt", "Pt", "Pt", "Pt", "Pt", "Pt", "Pt", "Pt", "Pt", "Pt", "Pt", "Pt", "Pt", "Pt", "Pt", "Pt", "Pt", "Pt", "Pt", "Pt", "Pt", "Pt", "Pt", "Pt", "Pt", "Pt", "Pt", "Pt", "Pt", "Pt", "Pt", "Pt", "Pt", "Pt", "Pt", "Pt", "Pt", "Pt", "Pt", "Pt", "Pt", "Pt", "Pt", "Pt", "Pt", "Pt", "Pt", "Pt", "Pt", "Pt", "Pt", "Pt", "Pt", "Pt", "Pt", "Pt", "Pt", "Pt", "Pt", "Pt", "Pt", "Pt", "Pt", "Pt", "Pt", "Pt", "Pt", "Pt", "Pt", "Pt", "Pt", "Pt", "Pt", "Pt"], "positions_A": [[-22.29, 1.606, 19.705], [-22.401, 3.63, 21.608], [-20.194, 2.815, 18.93], [-24.198, 4.813, 20.388], [-24.354, 7.172, 21.084], [-22.034, 5.669, 18.748], [-18.69, 1.674, 20.646], [-18.739, 3.793, 22.05], [-16.928, 2.793, 19.034], [-20.473, 4.88, 20.544], [-20.754, 7.065, 21.715], [-18.593, 5.981, 19.088], [-15.158, 1.616, 20.422], [-15.099, 3.681, 22.036], [-13.382, 2.757, 19.078], [-16.879, 4.843, 20.633], [-16.88, 6.965, 22.037], [-15.109, 5.793, 19.06], [-11.52, 1.657, 20.583], [-11.164, 3.921, 21.56], [-10.25, 2.596, 18.538], [-13.324, 4.807, 20.68], [-13.3, 6.983, 21.997], [-11.884, 6.035, 18.933], [-7.841, 1.786, 19.334], [-7.929, 3.745, 21.072], [-5.707, 3.024, 18.617], [-9.626, 4.963, 19.433], [-9.369, 6.923, 21.099], [-7.326, 5.799, 18.499], [-2.469, 5.169, 16.748], [-1.215, 2.52, 16.741], [0.026, -0.06, 16.819], [-4.857, 3.811, 16.674], [-3.66, 1.332, 16.864], [-8.648, 4.99, 16.785], [-7.392, 2.529, 16.742], [-6.046, 0.069, 16.696], [-11.102, 3.876, 16.772], [-9.725, 1.142, 16.827], [-14.755, 5.151, 16.819], [-13.532, 2.593, 16.797], [-12.299, 0.055, 16.745], [-17.149, 3.764, 16.831], [-15.937, 1.272, 16.695], [-1.839, 0.637, 14.776], [-0.613, 4.46, 14.776], [-17.778, 1.911, 14.776], [-4.291, 5.734, 14.776], [-3.065, 3.185, 14.776], [-7.969, 0.637, 14.776], [-6.743, 4.46, 14.776], [-5.517, 1.911, 14.776], [-10.421, 5.734, 14.776], [-9.195, 3.185, 14.776], [-14.1, 0.637, 14.776], [-12.873, 4.46, 14.776], [-11.647, 1.911, 14.776], [-16.552, 5.734, 14.776], [-15.326, 3.185, 14.776], [-1.226, 2.548, 12.831], [0.0, 0.0, 12.831], [-17.165, 3.822, 12.831], [-3.678, 1.274, 12.831], [-2.452, 5.097, 12.831], [-7.356, 2.548, 12.831], [-6.13, 0.0, 12.831], [-4.904, 3.822, 12.831], [-9.808, 1.274, 12.831], [-8.582, 5.097, 12.831], [-13.486, 2.548, 12.831], [-12.26, 0.0, 12.831], [-11.034, 3.822, 12.831], [-15.938, 1.274, 12.831], [-14.712, 5.097, 12.831], [-0.613, 4.46, 10.898], [-17.778, 1.911, 10.898], [-16.552, 5.734, 10.898], [-3.065, 3.185, 10.898], [-1.839, 0.637, 10.898], [-6.743, 4.46, 10.898], [-5.517, 1.911, 10.898], [-4.291, 5.734, 10.898], [-9.195, 3.185, 10.898], [-7.969, 0.637, 10.898], [-12.873, 4.46, 10.898], [-11.647, 1.911, 10.898], [-10.421, 5.734, 10.898], [-15.326, 3.185, 10.898], [-14.1, 0.637, 10.898], [0.0, 0.0, 8.973], [-17.165, 3.822, 8.973], [-15.938, 1.274, 8.973], [-2.452, 5.097, 8.973], [-1.226, 2.548, 8.973], [-6.13, 0.0, 8.973], [-4.904, 3.822, 8.973], [-3.678, 1.274, 8.973], [-8.582, 5.097, 8.973], [-7.356, 2.548, 8.973], [-12.26, 0.0, 8.973], [-11.034, 3.822, 8.973], [-9.808, 1.274, 8.973], [-14.712, 5.097, 8.973], [-13.486, 2.548, 8.973], [-17.778, 1.911, 7.079], [-16.552, 5.734, 7.079], [-15.326, 3.185, 7.079], [-1.839, 0.637, 7.079], [-0.613, 4.46, 7.079], [-5.517, 1.911, 7.079], [-4.291, 5.734, 7.079], [-3.065, 3.185, 7.079], [-7.969, 0.637, 7.079], [-6.743, 4.46, 7.079], [-11.647, 1.911, 7.079], [-10.421, 5.734, 7.079], [-9.195, 3.185, 7.079], [-14.1, 0.637, 7.079], [-12.873, 4.46, 7.079]]}}], "notes_on_the_results": {"notes": ["in the first cell, the atoms of the sheet's lowest plane lie from 1.73 to 2.32 Å over the contact's top plane, and the barriers are means over places that differ by up to 0.27 eV", "in the second cell, the atoms of the sheet's lowest plane lie from 1.73 to 2.32 Å over the contact's top plane, and the barriers are means over places that differ by up to 0.27 eV", "a bond in the sheet has changed by over 10%, so the barriers only say where the free sheet's edges would lie"]}, "run_times": ["starting structure from the learned potential PET-MAD, 2 runs (105 to 120 atoms): 90 to 97 s each on 16 vCPUs (Intel Xeon).", "r²SCAN+rVV10 relaxation in our DFT code, 2 runs (105 to 120 atoms): 1,540 to 2,006 s each on 60 vCPUs (AMD EPYC, Intel Xeon).", "r²SCAN+rVV10 single point in our DFT code, 2 runs (105 to 120 atoms): 146 to 288 s each on 60 vCPUs (AMD EPYC, Intel Xeon).", "r²SCAN+rVV10 single points on the whole and its two parts in our DFT code, 2 runs (105 to 120 atoms): 239 to 287 s each on 60 vCPUs (AMD EPYC, Intel Xeon)."]}